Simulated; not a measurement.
{"formula": "KReF5", "space_group": "C2/c", "property": "effective masses", "method": {"name": "r²SCAN without spin–orbit coupling or phonons, as the bare bands' conductivity masses, averaged over each edge's carriers at 300 K", "program": "The DFT code and BoltzTraP2 26.3.1", "known_error": "We have no test on magnets or on bands as narrow as its holes', whose masses depend strongly on the functional, and whose real carriers often hop as small polarons."}, "notes": ["A carrier's mass is the harmonic mean over directions.", "The distance to the next band is the least at one k-point, among the states within 0.1 eV of the edge.", "Spin–orbit coupling on its heavy atoms can change the masses markedly.", "The moments are held in their order, which a real crystal may have lost at 300 K. Another order, even of nearly the same energy, can halve or double a heavy mass.", "Values are capped at 50 mₑ. A heavier mass is only rough, and the interpolation's noise can make it far too light.", "Coordinates of k are in the reciprocal axes of the conventional cell.", "The remaining notes are on the crystal's structure and ground state.", "With spin–orbit coupling a gap in r²SCAN is usually too narrow, so it needn't be nearer the real one than the gap without.", "The magnetic orders were compared without spin–orbit coupling, which is strong on Re, and can change which is lowest.", "r²SCAN can choose the wrong magnetic order, or give one to a crystal that really has none."], "caution": "Some of these results are doubtful; see the notes after them.", "structure": {"cell": {"a": 9.791, "b": 7.388, "c": 7.9, "beta": 113.18}, "sites": [["K", "4e", 0, 0.4733, 0.25], ["Re", "4a", 0, 0, 0], ["F", "4e", 0, 0.0493, 0.25], ["F", "8f", 0.0137, 0.2609, 0.9777], ["F", "8f", 0.2138, 0.0199, 0.6074]], "relaxed_in": "r²SCAN", "starting_structure": "a calculated one from the Alexandria database"}, "values": {"electron_mass_mₑ": 1.7, "electron_masses_by_direction_mₑ": {"along c": 0.57, "along b": "over 50", "normal to the bc plane": "over 50"}, "electron_density_of_states_mass_mₑ": 8.8, "effective_density_of_conduction_states_at_300_K_per_cm3": 6.6e+20, "conduction_bottom_at": "zone-boundary point k = (1, 0, 0)", "distance_to_the_next_conduction_band_of_its_spin_eV": 0.32, "hole_mass_mₑ": 48, "hole_masses_by_direction_mₑ": {"along a": 28, "along b": 38, "normal to the ab plane": "over 50"}, "hole_density_of_states_mass_mₑ": 21, "effective_density_of_valence_states_at_300_K_per_cm3": 2.4e+21, "valence_top_at": "zone-boundary point k = (1, 0, −0.5)", "distance_to_the_next_valence_band_of_its_spin_eV": 0.5}, "ground_state": {"method": "r²SCAN", "program": "dft", "energy_above_hull_meV_per_atom": 45, "magnetic_order": "antiferromagnetic"}, "notes_on_the_results": {"notes": ["Electrons, whose edge lies at the zone-boundary point k = (1, 0, 0): 0.57 mₑ along c, 84 along b and 4200 normal to the bc plane, with a harmonic mean of 1.69. Their density-of-states mass, with all bands and valleys, is 8.84 mₑ. At the edge's own wavevector, the next band of its spin lies 0.45 eV higher. Among the states within 0.1 eV of the edge, that vertical distance falls to about 0.32 eV.", "The valence band comes within 0.02 eV of its top at the zone-boundary point k = (1, 0, 0) too.", "Holes, whose edge lies at the zone-boundary point k = (1, 0, −0.5): 27.5 mₑ along a, 37.9 along b and 20000 normal to the ab plane, with a harmonic mean of 47.8. Their band comes within 0.02 eV of that edge at the zone-boundary point k = (1, 0, 0), where the gap counts as direct. Their density-of-states mass, with all bands and valleys, is 20.6 mₑ. At the edge's own wavevector, the next band of its spin lies 0.56 eV lower. Among the states within 0.1 eV of the edge, that vertical distance falls to about 0.50 eV.", "The gap of these bands, 1.81 eV, is well under HSE06's, 3.28, so their edges may be other states than the real ones, or have other shapes.", "The remaining notes are on the crystal's structure and ground state.", "Without a U, the gap in r²SCAN of a compound with moments on an open d shell can be several times too narrow."]}, "run_times": {"this_property": ["r²SCAN single point with band energies, 5 runs (14 atoms, 144 k-points, spin-polarised): from 40 s to 63 s (both of those: bands at 320 k-points) on 16 vCPUs (Intel Xeon), summing to 4.2 min.", "BoltzTraP2, band interpolation and Boltzmann transport (14 atoms, 6 bands, 650 irreducible k-points): 14 s on 4 vCPUs (AMD EPYC).", "Together these used 68 vCPU-minutes."]}}